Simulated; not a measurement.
{"formula": "Ba5Au2Sn", "space_group": "I4/mcm", "property": "Mössbauer parameters", "of": {"nucleus": "119Sn"}, "method": {"name": "r²SCAN", "program": "dft", "known_error": "In our tests its isomer shifts missed 27 measured ones by 0.12 mm/s on average, and its splittings were typically a quarter off, and too large for tin(II)."}, "notes": ["The parameters are for atoms at rest. Velocities are for the γ ray of 23.87 keV. The splitting has the sign of eQVzz, for the excited level's tabulated quadrupole moment Q of −132 mb (Stone, IAEA, INDC(NDS)-0833, 2021).", "The hyperfine field rests on the calculated magnetic order, leaves out its orbital and dipolar parts, and isn't given as a value. At Sb in Pd₂MnSb it was 15% too large (Phys. Rev. C 13, OSTI 7362589).", "The isomer shift is against CaSnO₃ or SnO₂, from the density at the nucleus by a straight line that is fitted to the measured shifts of 27 sites. How well it ranks similar crystals hasn't been tested.", "Spin–orbit coupling is left out, which can move the gradients at and beside Au and Sn. In our tests it moved some heavy elements' by next to nothing, and Bi's in Bi₂Se₃ by over half.", "The gradients are those of the magnetic state, whose order, uneven filling of the orbitals or slight distortion can give a site a gradient or an asymmetry that the structure's symmetry forbids."], "caution": "The crystal's structure or ground state is in some doubt; see the notes after the results.", "values": {"sites": {"Sn": {"isomer_shift_mm_per_s": 1.91, "quadrupole_splitting_mm_per_s": 0.1, "Vzz_1e21_V_per_m2": -1.19, "asymmetry": 0, "Vzz_axis": "along c (towards a neighbouring Ba)", "contact_hyperfine_field_T": null}}}, "structure": {"cell": {"a": 8.943, "c": 15.824}, "sites": [["Ba", "4c", 0, 0, 0], ["Ba", "16l", 0.1698, 0.6698, 0.1411], ["Au", "8h", 0.3782, 0.8782, 0], ["Sn", "4a", 0, 0, 0.25]], "relaxed_in": "r²SCAN", "starting_structure": "a calculated one from the Alexandria database"}, "ground_state": {"method": "r²SCAN", "program": "dft", "energy_above_hull_meV_per_atom": 27, "magnetic_order": "ferromagnetic", "kind_of_order_is_decided_in_this_method": false}, "notes_on_the_results": {"notes": ["At Sn, a coarser mesh of k-points changes the quadrupole splitting by 0.01 mm/s.", "At Sn the calculation gives a contact hyperfine field of +0.2 T, counted as positive along the crystal's net spin moment.", "By Löwdin's projections, Sn's valence shell holds 1.42 s and 3.24 p electrons, of which the p orbital along the axis of Vzz holds 1.10 electrons, and the two across it 1.07 each on average. These counts move charge from anions to cations, so they compare only between sites with like neighbours, and to about 0.03 electron. In our tests an imbalance of under 0.2 electron followed the gradient poorly. In a few test crystals an s electron was worth about +3.6 mm/s of shift, and a p electron −0.4.", "The remaining notes are on the crystal's structure and ground state.", "The magnetic order is undecided, since no order with opposed spins was tried. DFT often gives a metal weak moments that the real one lacks, so this one's may not be real."]}, "run_times": {"this_property": ["r²SCAN single point with electric field gradients, 2 runs (16 atoms, spin-polarised): 61 s (144 k-points) and 1.7 min (288 k-points) on 16 vCPUs (AMD EPYC).", "r²SCAN single point (16 atoms, 144 k-points, spin-polarised): 75 s on 16 vCPUs (AMD EPYC).", "Together these used 63 vCPU-minutes."]}}